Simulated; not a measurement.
{"formula": "Cu2CdGeSeS3", "space_group": "Cm", "property": "point defect", "of": {"defect": "Mg on Cu's site"}, "method": {"name": "HSE06 supercell at one k-point, with the atoms held where r²SCAN left them after a search in PBEsol, and corrected for its size", "program": "VASP 6.6.1, with our DFT code for the band gap and the permittivities, and pydefect 0.10.1 for the correction"}, "notes": ["Charges from +1 to −1 were calculated, in a supercell of 48 atoms whose images lie 10.3 Å apart. There, at one mean-value k-point, away from Γ, VASP relaxed ten defect structures with PBEsol, and then, with r²SCAN, the best at each charge that the defect held. A relaxation stops, often at its first step in the second functional, once it is predicted to gain under 4 meV more in the first or 8 meV in the second, and that gain is counted. One that runs out of steps may have up to 50 meV left. The size correction (after Kumagai and Oba) uses a static permittivity of 11.4 to 11.7 by axis.", "Only the nearest neighbours are listed, so longer bonds may be left out.", "A shallow level's depth isn't the hybrid's own, since the model takes its mass and permittivity from the study in r²SCAN.", "The remaining notes are on the crystal's structure and ground state.", "r²SCAN puts Cu's and Ag's filled d levels too high, so such a compound's gap is typically 0.6 to 1.1 eV too narrow, and can close."], "caution": "Some of these results are doubtful; see the notes after them.", "structure": {"cell": {"a": 7.872, "b": 7.862, "c": 6.581, "beta": 126.17}, "sites": [["Cu", "4b", 0, 0.2353, 0], ["Cd", "2a", 0.4909, 0, 0.4775], ["Ge", "2a", 0.9838, 0, 0.4829], ["Se", "2a", 0.3571, 0, 0.762], ["S", "2a", 0.8914, 0, 0.7488], ["S", "4b", 0.3561, 0.2743, 0.2184]], "relaxed_in": "r²SCAN", "starting_structure": "a calculated one from the Open Quantum Materials Database"}, "values": {"host_band_gap_eV": 1.41, "stable_charges": [1, 0], "transition_levels": [{"charges": "+1/0", "above_valence_band_eV": 1.4, "below_conduction_band_eV": 0.01, "kind": "shallow donor"}]}, "ground_state": {"method": "r²SCAN", "program": "our DFT code", "energy_above_hull_meV_per_atom": 14, "magnetic_order": "none"}, "notes_on_the_results": {"notes": ["VASP then ran HSE06 on two of the defect's structures and on the perfect cell, with the atoms held. Those are the states that were stable in r²SCAN or might become so, and the hybrid hasn't tested any other charge. The valence-band top is the perfect cell's highest level, moved by r²SCAN's step from its k-point to the true top, and the gap of 1.4 eV is HSE06's by our DFT code.", "As the Fermi level rises through the gap, the defect's charge goes from +1 to 0. (+1/0) is shallow: no deeper state of its electron was found, and a hydrogen-like model with a calculated band mass of 0.14 free-electron masses binds it by roughly 0.015 eV. No negative state was found to be stable in the gap.", "Counting from the valence-band top, the study from r²SCAN's energies, in the same gap, has (+1/0) shallow, about 0.015 eV from the conduction-band bottom by a hydrogen-like model.", "At a charge of +1, it has 3 S at 2.42 Å and 1 Se at 2.51 Å, where Cu had 3 S at 2.29 Å and 1 Se at 2.44 Å.", "At a charge of −1 the extra electrons spread widely from each of the search's usual starting structures that settled in PBEsol, whose conduction band lies too low. So four distorted starting structures were relaxed again at a k-point where that band lies 0.23 eV higher. The lowest structure that kept those electrons localised gave no such state back at the usual k-point, with its atoms held. A DX centre isn't ruled out."], "on_the_method": {"known_error": "Twenty donors' levels were 0.13 eV from measured ones on average, but the eight deeper than 0.1 eV were 0.3 off and the worst 1.2."}}, "run_times": {"this_property": ["Our DFT code, r²SCAN single point (8 atoms, 60 k-points): 10 s on 4 vCPUs (Intel Xeon 6975P-C).", "Our DFT code, HSE06 single point with band energies (8 atoms, 100 k-points, bands at 2 k-points): 41 s on 16 vCPUs (AMD EPYC).", "Our DFT code, r²SCAN single point with band energies (8 atoms, 128 k-points, bands at 4 k-points): 9 s on 4 vCPUs (AMD EPYC).", "Our DFT code, r²SCAN DFPT Γ-point phonons, permittivity and Born charges with their ground state (8 atoms, 245 k-points, further k-points of its own for the field's response): 5.5 min on 4 vCPUs (AMD EPYC 9R45).", "pydefect, finite-size charge corrections, 16 runs: 2 to 3 s each on 4 vCPUs (AMD EPYC), summing to 36 s.", "Its runs, timed or not, include those on the perfect crystal, and the semilocal search for the defect's structures."]}}